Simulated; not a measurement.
{"formula": "Ni6ZnAl3", "space_group": "P2_1/m", "property": "electric field gradients and quadrupole couplings", "method": {"name": "r²SCAN", "program": "our DFT code", "known_error": "In our tests on 74 crystals, 83 quadrupole couplings of various elements lay typically 10% from the measured ones, and within 25% four times in five, though small ones can be far off."}, "notes": ["The gradients are for atoms at rest. Vzz is the tensor's principal value of largest size. A coupling is the size of eQVzz/h, for the isotope's tabulated quadrupole moment Q (Stone, IAEA, INDC(NDS)-0833, 2021). A site's number counts its element's sites in the structure's order.", "The gradient at Ni1, Ni3, Ni4 and Ni6 is less sure than the known error says. In our repeats of gradients over 0.3 × 10²¹ V/m² that passed our other checks, our DFT code's and VASP's sizes differed by over a quarter at 17 of 48 sites of Ni and 12 of 44 of Ir, against 4% of all others."], "caution": "Some of these results are doubtful; see the notes after them.", "values": {"sites": {"Ni1": {"Vzz_1e21_V_per_m2": -2.15, "asymmetry": 0.27, "isotope": "61Ni", "quadrupole_coupling_size_MHz": 8.42, "highest_NQR_line_MHz": 4.26}, "Ni2": {"Vzz_1e21_V_per_m2": null}, "Ni3": {"Vzz_1e21_V_per_m2": 1.23, "asymmetry": 0.53, "isotope": "61Ni", "quadrupole_coupling_size_MHz": 4.8, "highest_NQR_line_MHz": 2.51}, "Ni4": {"Vzz_1e21_V_per_m2": 2.51, "asymmetry": 0.36, "isotope": "61Ni", "quadrupole_coupling_size_MHz": 9.85, "highest_NQR_line_MHz": 5.03}, "Ni5": {"Vzz_1e21_V_per_m2": null}, "Ni6": {"Vzz_1e21_V_per_m2": -1.6, "asymmetry": 0.74, "isotope": "61Ni", "quadrupole_coupling_size_MHz": 6.28, "highest_NQR_line_MHz": 3.42}, "Zn": {"Vzz_1e21_V_per_m2": 0.82, "asymmetry": 0.98, "isotope": "67Zn", "quadrupole_coupling_size_MHz": 2.41, "highest_NQR_line_MHz": 0.64}, "Al1": {"Vzz_1e21_V_per_m2": 0.51, "asymmetry": 0.56, "Vzz_axis": "at 37° to its shortest bond (to Ni)", "isotope": "27Al", "quadrupole_coupling_size_MHz": 1.8, "highest_NQR_line_MHz": 0.512}, "Al2": {"Vzz_1e21_V_per_m2": 0.41, "asymmetry": 0.13, "Vzz_axis": "towards a neighbouring Ni", "isotope": "27Al", "quadrupole_coupling_size_MHz": 1.44, "highest_NQR_line_MHz": 0.429}, "Al3": {"Vzz_1e21_V_per_m2": 0.55, "asymmetry": 0.48, "Vzz_axis": "towards a neighbouring Ni", "isotope": "27Al", "quadrupole_coupling_size_MHz": 1.96, "highest_NQR_line_MHz": 0.564}}}, "structure": {"cell": {"a": 6.77, "b": 4.107, "c": 8.774, "beta": 110.69}, "sites": [["Ni", "2e", 0.0441, 0.25, 0.4187], ["Ni", "2e", 0.2418, 0.25, 0.0126], ["Ni", "2e", 0.3459, 0.25, 0.3176], ["Ni", "2e", 0.4397, 0.25, 0.6223], ["Ni", "2e", 0.6484, 0.25, 0.2136], ["Ni", "2e", 0.8382, 0.25, 0.812], ["Zn", "2e", 0.5454, 0.25, 0.9139], ["Al", "2e", 0.1413, 0.25, 0.713], ["Al", "2e", 0.7249, 0.25, 0.511], ["Al", "2e", 0.9571, 0.25, 0.1159]], "relaxed_in": "r²SCAN", "starting_structure": "a calculated one from the Alexandria database"}, "ground_state": {"method": "r²SCAN", "program": "our DFT code", "energy_above_hull_meV_per_atom": 36, "magnetic_order": "none"}, "notes_on_the_results": {"notes": ["In 10²¹ V/m², Vzz comes out as +0.15 (asymmetry 0.82) at Ni2 and −0.32 (asymmetry 0.82) at Ni5. That isn't given as a value, since it changes much with the k-points.", "By Löwdin's projections, Al1's p orbital along the axis of Vzz holds 0.87 electrons, and the two across it 0.86 each on average; Al2's p orbital along the axis of Vzz holds 0.84 electrons, and the two across it 0.88 each on average; Al3's p orbital along the axis of Vzz holds 0.85 electrons, and the two across it 0.89 each on average. These counts move charge from anions to cations, so they compare only between sites with like neighbours, and to about 0.03 electron. In our tests an imbalance of under 0.2 electron followed the gradient poorly.", "At Ni1, Ni3, Ni4, Ni6 and Zn, a coarser mesh of k-points may change the gradient by up to a quarter, or by 0.04 × 10²¹ V/m² where it is small.", "Where the asymmetry is near 1, Vzz's sign and axis say little."]}, "run_times": {"this_property": ["Our DFT code, r²SCAN single point with electric field gradients, 2 runs (20 atoms): 42 s (378 k-points) and 51 s (880 k-points) on 16 vCPUs.", "Our DFT code, r²SCAN single point (20 atoms, 378 k-points): 64 s on 16 vCPUs (Intel Xeon).", "Together these used 42 vCPU-minutes."]}}